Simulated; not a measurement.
{"series": "A molecule breaks one of a surface atom's bonds (the etchant: X₂; the proton's relay: none; the surface: Si(100)-(2×1), with one X on each dimer atom; the site: 1; the bond: to *Ge (a back bond); the atom's end groups: X₂; the atom's bonds to the solid: 2; the earlier steps: 1 × X₂; the atom's replaced neighbours: 3 Ge)", "what_changes": "the halogen X", "about": "These values are gathered from the members' own records, and the series may have further members that aren't given here. A pair of members is compared in the methods that have both. The methods disagree on it if two put it in opposite orders, each by more than any stated margin, and it's otherwise too close to tell if one is within that margin. Signs are counted likewise. A percentage is null where the mean size is within the margin. Agreement between methods doesn't show that they're right.", "quantities": [{"quantity": "the reaction energy, in eV", "methods_and_checks": ["Plane-wave PAW DFT on slabs in the DFT code, with no zero-point terms. A learned potential proposed the structures, r²SCAN+rVV10 converged them, and any other method is a single point on those. Where 17 saddles from the same search were set against experiments, mostly for small molecules on silicon and metals, r²SCAN+rVV10's energy from the gas was off by 0.38 eV on average (70% of their mean size), and too low in 16. Against seven measured activation energies of eliminations from silanes, halodisilanes and germanes in the gas, r²SCAN+rVV10 with zero-point terms was off by 0.18 eV on average (8%), and missed our mark on the changes between like reactions (0.28 eV off, or about 100% of their mean size). On those molecules ωB97M-V (7%) and CCSD(T) (5%) met our marks. The highest step of one atom's removal didn't predict the measured activation energies of eight whole etches of Si and SiO₂, and missed our mark. Three of those, all by halogens or their atoms, had a stage for which no path to a stable product was found, and the other five were off by 0.8 eV on average (about 80%). RPBE has no dispersion term, so can put a state that dispersion binds, as it does a large adsorbed molecule, far too high. The methods' agreement is therefore also counted without it."], "members": [{"member": "F", "note": "Its own record lists a doubt. A search for the etchant's first reaction there has a record of its own. It's to the lowest product found. The first search's product gives -7.04 eV in r²SCAN+rVV10. In the lowest product one of the etchant's atoms bridges two others.", "r²SCAN+rVV10": -7.23, "HSE06-D3(BJ)": -6.89, "rev-vdW-DF2": -6.81, "RPBE": -6.15, "ωB97M-V": -7.28}, {"member": "Cl", "note": "Its own record lists a doubt. Its layer is crowded, and the value includes that strain or its relief.", "r²SCAN+rVV10": -2.54, "HSE06-D3(BJ)": -2.42, "rev-vdW-DF2": -2.31, "RPBE": -1.3, "ωB97M-V": -2.6}], "agreement": {"margin": 0.03, "all methods but RPBE": {"on_each_member's_sign": {"agree": 2, "disagree": 0}, "on_each_pair's_order": {"agree": 1, "disagree": 0}}, "all methods": {"on_each_member's_sign": {"agree": 2, "disagree": 0}, "on_each_pair's_order": {"agree": 1, "disagree": 0}}, "HSE06-D3(BJ) against r²SCAN+rVV10": {"on_each_member's_sign": {"agree": 2, "disagree": 0}, "on_each_pair's_order": {"agree": 1, "disagree": 0}, "mean_difference": 0.23, "mean_absolute_difference_as_percent_of_the_mean_size": 4.7, "mean_absolute_difference_in_changes_between_members_as_percent_of_their_mean_size": 4.7}, "rev-vdW-DF2 against r²SCAN+rVV10": {"on_each_member's_sign": {"agree": 2, "disagree": 0}, "on_each_pair's_order": {"agree": 1, "disagree": 0}, "mean_difference": 0.325, "mean_absolute_difference_as_percent_of_the_mean_size": 6.7, "mean_absolute_difference_in_changes_between_members_as_percent_of_their_mean_size": 4.1}, "ωB97M-V against r²SCAN+rVV10": {"on_each_member's_sign": {"agree": 2, "disagree": 0}, "on_each_pair's_order": {"agree": 1, "disagree": 0}, "mean_difference": -0.055, "mean_absolute_difference_as_percent_of_the_mean_size": 1.1, "mean_absolute_difference_in_changes_between_members_as_percent_of_their_mean_size": 0.2}, "RPBE against r²SCAN+rVV10": {"on_each_member's_sign": {"agree": 2, "disagree": 0}, "on_each_pair's_order": {"agree": 1, "disagree": 0}, "mean_difference": 1.16, "mean_absolute_difference_as_percent_of_the_mean_size": 23.7, "mean_absolute_difference_in_changes_between_members_as_percent_of_their_mean_size": 3.4}}}]}